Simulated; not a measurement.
{"formula": "WS2", "space_group": "P6_3/mmc", "property": "point defect", "of": {"defect": "interstitial C"}, "method": {"name": "DD-RSH-CAM supercell at one k-point, with the atoms relaxed from where r²SCAN+rVV10 left them after a search in PBEsol, and corrected for its size, with r²SCAN+rVV10's changes of energy in a larger supercell of 114 atoms", "program": "VASP 6.6.1, with our DFT code for the band gap and the permittivities, and pydefect 0.10.1 for the correction", "known_error": "This sort of defect wasn't checked systematically, but donors' levels deeper than 0.1 eV were 0.4 eV from measured ones on average, and anion vacancies' 0.2 eV; those tests had no larger supercell and no relaxation in the hybrid. This method failed a later check on impurities of many sorts, though it would have passed without the cases in Ge. It missed 6 of 24 measured levels, and we allowed at most a fifth. With each missed one put at a band edge, it was off by 19% of the gap on average, and a guess of mid-gap by 28%. That leaves out 82 more, which it hadn't settled or hadn't been run for. Of the 17 in hosts other than Ge it missed 3, and was off by 14%, against that guess's 25%."}, "notes": ["Charges from +4 to −2 were calculated, in a supercell of 54 atoms whose images lie 9.5 Å apart. There, at one mean-value k-point, away from Γ, VASP relaxed 32 defect structures with PBEsol, and then, with r²SCAN+rVV10, the best at each charge that the defect held. A relaxation stops, often at its first step in the second functional, once it is predicted to gain under 4 meV more in the first or 8 meV in the second, and that gain is counted. One that runs out of steps may have up to 50 meV left. The size correction (after Kumagai and Oba) uses a static permittivity of 5.4 to 13.3 by axis.", "Each charge's spin was chosen at a k-point that splits degenerate levels, and in PBEsol unless another came close there, so a higher one may be the true one. Only its likeliest places were calculated, so a lower one may have been missed. Only the nearest neighbours are listed, so longer bonds may be left out.", "The remaining notes are on the crystal's structure and ground state.", "The gap in r²SCAN+rVV10 is typically 20 to 30% too narrow, by our tests."], "caution": "Some of these results are doubtful; see the notes after them.", "values": {"host_band_gap_eV": 1.62, "stable_charges": [0, -1, -2], "transition_levels": [{"charges": "0/-1", "above_valence_band_eV": 0.8, "below_conduction_band_eV": 0.82}, {"charges": "-1/-2", "above_valence_band_eV": 1.36, "below_conduction_band_eV": 0.26}], "capture_of_a_carrier": {"charge_before": 0, "captures": "electron", "zero_phonon_line_eV": 0.82, "relaxation_energy_eV": 0.49, "mean_phonon_energy_meV": 26, "huang_rhys_factor": 18.6, "classical_barrier_to_nonradiative_capture_eV": 0.06, "emission_peak_if_radiative_eV": null, "emission_width_at_300_K_eV": null}}, "structure": {"cell": {"a": 3.17, "c": 12.492}, "sites": [["W", "2c", "1/3", "2/3", 0.25], ["S", "4f", "1/3", "2/3", 0.6249]], "relaxed_in": "r²SCAN+rVV10", "starting_structure": "a measured one from the Crystallography Open Database"}, "ground_state": {"method": "r²SCAN+rVV10", "program": "our DFT code", "energy_above_hull_meV_per_atom": 0, "magnetic_order": "none"}, "notes_on_the_results": {"notes": ["VASP then relaxed the perfect cell and five of the defect's structures in DD-RSH-CAM, on the same lattice but without dispersion forces. The perfect cell's atoms moved by up to 0.02 Å, which gained 0.17 eV, and the defect's structures were given the same moves beforehand. The valence-band top is the perfect cell's highest level, moved by r²SCAN's step from its k-point to the true top. The gap of 1.62 eV is DD-RSH-CAM's by our DFT code on r²SCAN's structure, plus the 0.01 eV by which relaxing widened it at the cell's k-point. These values leave out spin–orbit coupling, which narrows the ground state's gap by 0.05 eV. DD-RSH-CAM's share of exact exchange falls from 100% at short range to 9% at long range, which is the inverse of the crystal's electronic permittivity, and is half way between at 0.3 Å. Where a band edge is made of d levels whose shell isn't full, DD-RSH-CAM's gap can be far too wide: by 1 to 3 eV in the monoxides from MnO to NiO (Liu et al., 2020, J. Phys.: Condens. Matter 32, 015502). In our tests it is 0.7 eV too wide in TiO₂, whose shell is empty, and in LiCoO₂, whose cobalt has no moment, it is 6.5 eV where HSE06 gives 4.2.", "With r²SCAN+rVV10, VASP also relaxed the states that are stable or nearly so in a larger supercell, of 114 atoms whose images lie 13.8 Å apart, and corrected them likewise. That changed their energies by −0.01 eV at 0, −0.06 eV at −1 and +0.02 eV at −2. DD-RSH-CAM wasn't run in that cell, and its energies at those charges are given the same changes.", "As the Fermi level rises through the gap, the defect's charge goes from 0 to −1, then −2. (0/−1) lies 0.80 eV above the valence-band top and 0.82 eV below the conduction-band bottom. (−1/−2) lies 1.36 eV above the valence-band top and 0.26 eV below the conduction-band bottom. No positive state was found to be stable in the gap (though the crossing (+1/0) lies only 0.20 eV inside the valence band).", "Counting from the valence-band top, the study from r²SCAN+rVV10's energies, in HSE06's gap of 1.6 eV, has (0/−1) at 0.63 eV; (−1/−2) at 1.19 eV. That puts (0/−1) 0.95 eV and (−1/−2) 0.39 eV below HSE06's conduction-band bottom.", "At a charge of 0, it has 1 S at 1.64 Å, and one S atom has moved 1.0 Å away from it. At a charge of −1, with one unpaired electron and 73% of the atoms' spin on one S and one W, it has 1 S at 1.64 Å, and one S atom has moved 1.0 Å away from it. At a charge of −2, it has 1 S at 1.67 Å, and one S atom has moved 1.0 Å away from it.", "The defect's own relaxation in DD-RSH-CAM gained 0.02 eV at +2, 0.02 eV at +1, 0.00 eV at 0, 0.02 eV at −1 and 0.01 eV at −2.", "At a charge of 0 the defect can capture an electron from the conduction-band bottom, which frees 0.82 eV. The atoms then move, by 6.6 amu^½ Å in mass-weighted distance, and give 0.49 eV to phonons, so the emission peaks at 0.33 eV. By the forces that set off that motion, the phonons' mean energy is 26 meV, and so the Huang–Rhys factor is 19. That makes the band 0.27 eV wide at half its height in the cold, and 0.39 eV at 300 K. The two states' parabolas cross 0.06 eV up, which is the classical barrier to capture without light. Any error in DD-RSH-CAM's gap passes into these energies. Stiff modes rule the phonons' mean energy, so the Huang–Rhys factor is a lower bound. By these energies so much of what the capture frees goes to phonons that it would hardly give light, so its peak and width are only for information. This hybrid's light wasn't checked against measurement.", "At a charge of 0 at least one starting structure didn't settle, or rearranged the whole cell, and is left out. That near the conduction-band bottom, and at so high a charge, (−1/−2) may not lie in the gap at all, given the error of the correction for the cell's size.", "In r²SCAN another spin lay about as low at a charge of 0. The hybrid wasn't run with that spin, so such a charge may be more stable than it seems here.", "The functionals r²SCAN+rVV10, HSE06 and DD-RSH-CAM agree that this defect can turn negative (an acceptor level), and that it is stable at a charge of 0, −1 and −2. A level counts here however deep it is, and needn't dope the crystal. Of the levels that can be compared, (−1/−2) differs most: r²SCAN+rVV10, HSE06 and DD-RSH-CAM put it 75%, 85% and 84% of the way up their gaps, and differ by 10% of the gap. These results aren't independent: each hybrid starts from r²SCAN+rVV10's structures and spins and tries no other charge, and r²SCAN+rVV10 takes HSE06's band edges.", "Across a series of dopants between the atoms in this crystal, r²SCAN+rVV10, HSE06 and DD-RSH-CAM only partly agree on the trend of the levels that all three give as values. Among 6 dopants, 10 pairs of those levels have the same charges and lie at least 5% of the gap apart in some functional, and all three put 7 of these pairs in the same order. That leaves out any level that one of them doesn't settle, on which they may agree less. On whether a dopant can turn positive, negative, both or neither anywhere in the gap, they agree for 10 of the 11 whose stable charges all three give."]}, "run_times": {"this_property": ["Our DFT code, r²SCAN DFPT permittivity and Born charges with their ground state (6 atoms, 243 k-points, further k-points of its own for the field's response): 30 s on 4 vCPUs (AMD EPYC).", "Our DFT code, RPA@r²SCAN dielectric matrix at one q-point with its ground state (6 atoms, 9 k-points, 976 empty bands, 150 eV screening cutoff): 7 s on 16 vCPUs (AMD EPYC).", "Our DFT code, DD-RSH-CAM single point (6 atoms, 243 k-points): 22 s on 16 vCPUs (AMD EPYC).", "Our DFT code, DD-RSH-CAM's screened stand-in single point with band energies (6 atoms, 243 k-points, bands at 4 k-points): 52 s on 16 vCPUs (AMD EPYC).", "Our DFT code, r²SCAN single point, 2 runs (6 atoms): 5 s (98 k-points) and 5 s (432 k-points) on 4 vCPUs (AMD EPYC).", "Our DFT code, r²SCAN single point with band energies, 4 runs (6 atoms): from 4 s (98 k-points, bands at 7 k-points) to 5 s (98 k-points, bands at 21 k-points) on 4 vCPUs (AMD EPYC), summing to 18 s.", "Our DFT code, HSE06 single point with band energies (6 atoms, 243 k-points, bands at 4 k-points): 33 s on 16 vCPUs (AMD EPYC).", "Our DFT code, r²SCAN DFPT Γ-point phonons, permittivity and Born charges with their ground state (6 atoms, 243 k-points, further k-points of its own for the field's response): 18 s on 16 vCPUs (AMD EPYC).", "pydefect, finite-size charge corrections, 36 runs: 1 to 4 s each on 4 vCPUs, summing to 92 s.", "Its runs, timed or not, include those on the perfect crystal, and the semilocal search for the defect's structures."]}}